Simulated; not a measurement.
{"formula": "K2Cu3P4O12F4", "space_group": "P2_1/c", "property": "a calculation that gave no result", "of": {"calculation": "magnetocrystalline anisotropy", "settings": {"functional": "r2SCAN", "self-consistent": false}}, "method": {"name": "magnetocrystalline anisotropy, for the crystal as relaxed in r²SCAN+U (U = 3 eV on Cu)", "program": "dft"}, "notes": ["The remaining notes are on the crystal's structure and ground state.", "In our tests on ten oxides and oxychlorides of divalent Cu, the gap in r²SCAN with a U missed measured ones by 0.4 eV on average, and was from 1.0 too narrow to 0.4 too wide.", "r²SCAN+U can choose the wrong magnetic order, or give one to a crystal that really has none."], "caution": "The crystal's structure or ground state is in some doubt; see the notes after the results.", "structure": {"cell": {"a": 11.337, "b": 5.119, "c": 13.83, "beta": 127.21}, "sites": [["K", "4e", 0.3096, 0.0241, 0.9712], ["Cu", "2a", 0, 0, 0], ["Cu", "4e", 0.2831, 0.5117, 0.1742], ["P", "4e", 0.0253, 0.5043, 0.8893], ["P", "4e", 0.4318, 0.0137, 0.3147], ["O", "4e", 0.0712, 0.7155, 0.4313], ["O", "4e", 0.1023, 0.1871, 0.497], ["O", "4e", 0.1374, 0.5493, 0.2042], ["O", "4e", 0.3192, 0.5961, 0.6889], ["O", "4e", 0.4085, 0.2026, 0.829], ["O", "4e", 0.4073, 0.0564, 0.6261], ["F", "4e", 0.0976, 0.0569, 0.3248], ["F", "4e", 0.4046, 0.641, 0.8994]], "relaxed_in": "r²SCAN+U (U = 3 eV on Cu)", "starting_structure": "a measured one from the Crystallography Open Database"}, "ground_state": {"method": "r²SCAN+U", "program": "dft", "energy_above_hull_meV_per_atom": 0, "magnetic_order": "ferrimagnetic", "kind_of_order_is_decided_in_this_method": false}, "notes_on_the_results": {"notes": ["The anisotropy is not settled, since second variation couldn't be solved, and self-consistent runs alone aren't made for an order of so low a symmetry. The finest k-mesh has 18 points, with a smearing of 0.05 eV.", "The remaining notes are on the crystal's structure and ground state.", "The magnetic order is undecided, since the lowest states are too close to rank with confidence.", "The gap depends on the order: in r²SCAN+U and on the same k-points, another state, with opposed spins and no net moment, has a gap that is 0.19 eV wider."]}, "run_times": {"this_calculation": ["r²SCAN single point with force-theorem magnetic anisotropy, stopped by an error (50 atoms, 18 k-points, spin-polarised): 2.7 min on 16 vCPUs (AMD EPYC).", "r²SCAN single point (50 atoms, 18 k-points, spin-polarised): 58 s on 16 vCPUs (AMD EPYC).", "pymatgen, Ewald sums of magnetic dipoles: 1 s on 4 vCPUs (AMD EPYC).", "Together these used 58 vCPU-minutes."]}}